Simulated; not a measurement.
{"formula": "CaB4S7", "space_group": "Pmn2_1", "property": "point defect", "of": {"defect": "interstitial B"}, "method": {"name": "r²SCAN supercell at one k-point, searched from several starting structures in PBEsol, corrected for its size, and set against HSE06's band edges", "program": "VASP 6.6.1, with our DFT code for the band edges and the permittivity, and pydefect 0.10.1 for the correction"}, "notes": ["The remaining notes are on the crystal's structure and ground state.", "The gap in r²SCAN is typically 20 to 30% too narrow, by our tests."], "values": {"host_band_gap_eV": 3.77, "stable_charges": [3, 2, 1, -1, -3], "further_charges_may_be_stable": true, "transition_levels": [{"charges": "+3/+2", "above_valence_band_eV": 0.77, "below_conduction_band_eV": 3.0}, {"charges": "+2/+1", "above_valence_band_eV": 1.82, "below_conduction_band_eV": 1.95}, {"charges": "+1/-1", "above_valence_band_eV": 2.13, "below_conduction_band_eV": 1.64}, {"charges": "-1/-3", "above_valence_band_eV": 3.09, "below_conduction_band_eV": 0.69}], "formation_energy_with_fermi_level_at_valence_band_top_eV": {"+3": -1.31, "+2": -0.54, "+1": 1.28, "0": 3.7, "-1": 5.55, "-2": 9.1, "-3": 11.73}, "formation_energy_with_fermi_level_in_mid_gap_eV": 3.17, "growth_for_these_energies": {"favours_the_defect": "most", "chemical_potentials_from_elements_at_0_K_eV": {"B": -0.38}, "in_equilibrium_with": ["the phases into which the crystal would decompose, in its place", "solid B₂S₃ from our own calculations", "solid BS from our own calculations"]}, "opposite_growth": {"chemical_potentials_from_elements_at_0_K_eV": {"B": -0.87}, "in_equilibrium_with": ["the phases into which the crystal would decompose, in its place", "solid B₂S₃ from our own calculations", "solid BS₂"], "adds_to_formation_energy_eV": 0.49}, "unpaired_electrons": {"+3": 0, "+2": 1, "+1": 0, "-1": 0, "-3": 0}, "capture_of_a_carrier": {"charge_before": 0, "captures": "electron", "zero_phonon_line_eV": 1.92, "relaxation_energy_eV": 0.31, "mean_phonon_energy_meV": 63, "huang_rhys_factor": null, "classical_barrier_to_nonradiative_capture_eV": null, "emission_peak_if_radiative_eV": 1.61, "emission_width_at_300_K_eV": 0.36}}, "structure": {"cell": {"a": 13.165, "b": 5.469, "c": 5.27}, "sites": [["Ca", "2a", 0, 0.1569, 0], ["B", "4b", 0.1228, 0.6694, 0.3721], ["B", "4b", 0.2475, 0.1744, 0.389], ["S", "2a", 0, 0.8238, 0.4878], ["S", "4b", 0.1232, 0.3328, 0.4668], ["S", "4b", 0.1255, 0.7124, 1.0106], ["S", "4b", 0.2402, 0.8385, 0.5111]], "relaxed_in": "r²SCAN", "starting_structure": "a calculated one from the Alexandria database"}, "ground_state": {"method": "r²SCAN", "program": "our DFT code", "energy_above_hull_meV_per_atom": 43, "magnetic_order": "none"}, "notes_on_the_results": {"notes": ["Charges from +3 to −3 were calculated, in a supercell of 96 atoms whose images lie 10.9 Å apart. There, at one mean-value k-point, away from Γ, VASP relaxed about 47 defect structures with PBEsol, and then, with r²SCAN, the best at each charge that the defect held. A relaxation stops, often at its first step in the second functional, once it is predicted to gain under 4 meV more in the first or 8 meV in the second, and that gain is counted. One that runs out of steps may have up to 50 meV left. The size correction (after Kumagai and Oba) uses a static permittivity of 11.1 to 17.9 by axis.", "Aligned by the mean electrostatic potential, HSE06's valence-band top lies 0.44 eV below r²SCAN's, and its conduction-band bottom 0.23 eV above r²SCAN's, whose gap is 3.11 eV with the supercell's settings. Unless it is said below, a deep level stays put while those edges move, so its depth changes by that edge's shift.", "The level (+1/−1) takes more than one electron at once (negative U), and there the charge 0 lies 0.28 eV higher. The level (−1/−3) takes more than one electron at once (negative U), and there the charge −2 lies 0.46 eV higher.", "At a charge of +3, it has 3 S at 1.83 Å, and one Ca atom has moved 0.7 Å away from it. At a charge of +2, with one unpaired electron and 57% of the atoms' spin on one B, it has 3 S at 1.92 Å, and one Ca atom has moved 0.7 Å away from it. At a charge of +1, it has 1 B at 1.61 Å and 2 S at 1.80 Å, and one B atom has moved 0.8 Å away from it. At a charge of −1, it has 2 B at 1.69 Å and 1 S at 1.71 Å, and one S atom has moved 1.3 Å away from it. At a charge of −3, it has 2 B at 1.66 Å and 2 S at 1.89 to 1.94 Å, and 3 B atoms have moved 0.8 to 1.0 Å off their sites.", "These energies put the crystal 43 meV per atom above its competing phases of other formulas, so it is taken as level with them, which narrows the chemical potentials' range or fixes them. From its element at 0 K, whatever else that would form, it costs 0.38 eV less.", "At a charge of 0 the defect can capture an electron from the conduction-band bottom, which frees 1.92 eV. The atoms then move, and give 0.31 eV to phonons, so the emission peaks at 1.61 eV. Of that relaxation, 0.15 eV is the correction for the cell's size, mostly for the ions' polarisation beyond it. The motion and its forces are only those within the cell. By the forces that set off that motion, the phonons' mean energy is 63 meV. That makes the band 0.33 eV wide at half its height in the cold, and 0.36 eV at 300 K. The classical barrier to capture and the Huang–Rhys factor are too sensitive to the small forces that were left on the initial structure to be given. Any error in HSE06's gap passes into these energies. This capture is at the level (0/−1), 1.85 eV above the valence-band top and 1.92 eV below the conduction-band bottom. That isn't among the levels above, since the state at a charge of 0 misses being stable by 0.28 eV where it comes nearest. In that state, with one unpaired electron and 54% of the atoms' spin on one S, it has 1 S at 1.68 Å and 2 B at 1.71 Å, and one S atom has moved 1.3 Å away from it. Stiff modes rule the phonons' mean energy, and far softer ones may rule the atoms' motion, so a Huang–Rhys factor made from that energy couldn't be trusted. In our tests in GaN, this method's emission peaks were 0.15 to 0.9 eV too low.", "With the Fermi level less than 0.44 eV above the valence-band top its energy is below zero, so it would form until it had pushed the Fermi level back.", "Each charge's spin was chosen at a k-point that splits degenerate levels, and in PBEsol unless another came close there, so a higher one may be the true one. Only its likeliest places were calculated, so a lower one may have been missed. Only the nearest neighbours are listed, so longer bonds may be left out. HSE06 often makes so wide a gap too narrow, by a few tenths of an eV or, in the widest, by over 2 eV, so levels may lie further from one edge or both than is given, and one just inside the true gap may be missed. The edges' error also passes into the formation energies of charged states, and of those with a shallow or localised carrier.", "The search started with this B in the crystal's open spaces, in a bond, and sharing a site with an atom of each element, though the outermost charges may have begun only in the open spaces. Where that left a charge with several likely forms, r²SCAN relaxed each, and chose among them. A lower form that none of the starts leads to isn't ruled out."], "on_the_method": {"known_error": "This sort of defect wasn't checked systematically, but donors' levels deeper than 0.1 eV were 0.4 eV from measured ones on average, and anion vacancies' 0.6 eV; formation energies were 0.5 eV off for Schottky and Frenkel pairs, nearly all in halides, and a like calculation of neutral oxygen vacancies was 0.8 eV off."}}, "run_times": {"this_property": ["Our DFT code, r²SCAN single point (24 atoms, 36 k-points): 22 s on 4 vCPUs (Intel Xeon).", "Our DFT code, HSE06 single point with band energies (24 atoms, 18 k-points, bands at 6 k-points): 99 s on 16 vCPUs (AMD EPYC).", "Our DFT code, r²SCAN single point with band energies (24 atoms, 64 k-points, bands at 4 k-points): 52 s on 4 vCPUs (Intel Xeon).", "Our DFT code, r²SCAN DFPT Γ-point phonons, permittivity and Born charges with their ground state (24 atoms, 36 k-points, further k-points of its own for the field's response): 71 s on 16 vCPUs (AMD EPYC).", "Our DFT code, r²SCAN DFPT Γ-point phonons with their ground state (24 atoms, 100 k-points): 90 s on 16 vCPUs (AMD EPYC).", "pydefect, finite-size charge corrections, 56 runs: 2 to 5 s each on 4 vCPUs, summing to 3.3 min.", "Its runs, timed or not, include those on the perfect crystal, and any on an element, but not those behind its hull of competing phases."]}}